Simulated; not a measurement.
{"material": "amorphous In₃₆Zn₃₅Ge₂₉ oxide", "family": "amorphous oxide semiconductors", "design": {"base": "Zn", "second": "In", "second_percent": 36, "third": "Ge", "third_percent": 29, "fourth": null, "fourth_percent": 0}, "nominal_atomic_percent": {"Ge": 11.74, "In": 14.57, "O": 59.51, "Zn": 14.17}, "method": "One cell of this glass, which learned potentials quenched from the melt and DFT then relaxed. One cell's values scatter about the glass's. Springs kept the hot anions from pairing. So fast a quench leaves more disorder than a real glass has, and the composition may really crystallise or unmix. VASP then calculated the cells in r²SCAN+rVV10 at one k-point, without spin. A cell counts as relaxed if no force is over 0.15 eV/Å. A learned potential proposes how the ions follow a strain or a field, and directions in which it slides are pinned. That can leave one cell's modulus a fifth too high. The moduli are Voigt's averages, an upper bound. Neighbours are counted within 1.32 times the cation's usual distance to its three nearest anions, and their means are over the cations. The mean bond length averages each kind of bond's median. The formation energy is from the elements' crystals and molecules, whose runs had their own cutoff and k-meshes, with no correction. The electrons' responses are plain r²SCAN's. ε∞ is from our DFT code, by perturbation theory on a 3×3×3 mesh, with the cells as VASP had relaxed them. The ions' part of κ is VASP's, with Born charges from a finite field at one k-point. The spectrum is VASP's, of independent electrons on a 3×3×3 mesh, with the empty bands raised by HSE06's shift. Tauc's line is fitted where α is 30,000 to 200,000 per cm, and no gap is given where it ends well below the cells' lowest transitions. The index is at 633 nm, from our DFT code's ε∞, with that spectrum's dispersion.", "check_against_measurements": {"summary": "Against measurements on dense films and bulk glasses of oxides and oxynitrides, this method's mean error, and its root-mean-square error in a change, were: density 1% low and 5% (45 cases); Young's modulus 18% low and 21% (29 cases); index 1% high and 3% (34 cases); dielectric constant κ 3% low and 37% (76 cases); Tauc gap 13% low and 23% (31 cases, and 1 with no value). Over amorphous materials of all sorts, they were 1% high and 2% for 50 bond lengths, and 1% high and 13% for 53 coordination numbers. No formation energy or thermal conductivity was compared. Those cases had ε∞ from VASP's finite field at one k-point, so the index and κ with our DFT code's ε∞ haven't been compared with measurements.", "properties": {"density": {"bar": "met", "least_change_taken_as_resolved": "12%"}, "Young's modulus": {"bar": "missed, with an error in a change of 21% (23% among films), against a bar of 11% and 64% for predicting no change", "least_change_taken_as_resolved": "26%"}, "refractive index": {"bar": "missed, with an error in a change of 4.1% among films, against a bar of 3.5% and 19% for predicting no change", "least_change_taken_as_resolved": "7%"}, "dielectric constant κ": {"bar": "missed, with an error in a change of 37% (45% among films), against a bar of 15% and 90% for predicting no change", "least_change_taken_as_resolved": "57%"}, "mean bond length": {"bar": "missed, with an error in a change of 2.7% among films, against a bar of 2% and 22% for predicting no change", "least_change_taken_as_resolved": "4%"}, "mean coordination number": {"bar": "missed, with an error in a change of 13% (15% among films), against a bar of 10% and 69% for predicting no change", "least_change_taken_as_resolved": "17%"}}}, "atoms_in_the_cell": {"Ge": 12, "In": 14, "O": 59, "Zn": 14}, "density_g_per_cm3": 5.827, "youngs_modulus_gpa": 93.403, "mean_coordination": 4.9, "mean_bond_length_angstrom": 2.011, "formation_energy_ev_per_atom": -1.716, "static_dielectric_constant": 13.708, "refractive_index": 2.034, "bulk_modulus_gpa": 87.141, "shear_modulus_gpa": 35.343, "electronic_dielectric_constant": 3.966, "hse06_gap_between_levels_at_gamma_ev": 2.802, "failures": [], "structure_from_the_learned_potential": {"cubic_cell_side_angstrom": 10.757, "positions_angstrom": {"Ge": [[7.128, 2.038, 3.878], [10.49, 0.741, 6.547], [10.698, 4.533, 3.786], [2.349, 6.483, 3.51], [7.816, 2.882, 1.041], [8.891, 0.24, 9.078], [1.82, 2.689, 7.028], [1.121, 2.14, 1.723], [3.48, 0.372, 10.54], [0.903, 7.947, 5.943], [6.438, 6.163, 7.132], [3.118, 8.736, 8.244]], "In": [[2.595, 0.159, 5.582], [5.078, 2.92, 6.471], [8.082, 2.981, 7.4], [9.914, 5.834, 7.096], [10.571, 7.818, 2.338], [2.566, 5.332, 8.237], [5.771, 10.635, 7.424], [5.284, 5.235, 3.804], [10.53, 3.796, 9.702], [4.949, 8.416, 5.101], [6.144, 7.692, 1.796], [8.044, 7.915, 9.932], [2.817, 8.304, 0.815], [2.738, 4.964, 0.618]], "O": [[5.347, 6.465, 5.801], [1.966, 2.264, 5.341], [4.104, 4.706, 9.795], [1.197, 5.623, 9.847], [6.953, 2.848, 5.415], [3.959, 4.337, 2.227], [6.946, 6.214, 3.172], [1.191, 6.451, 6.851], [6.319, 3.525, 0.441], [0.387, 10.676, 5.125], [6.451, 7.199, 8.546], [3.931, 10.199, 9.084], [9.239, 1.931, 9.074], [4.297, 3.904, 4.881], [1.874, 0.966, 10.62], [9.961, 7.933, 5.688], [8.244, 0.711, 3.918], [9.586, 2.136, 6.203], [9.724, 4.757, 5.208], [7.246, 10.317, 8.966], [9.155, 3.897, 0.564], [9.847, 5.845, 2.872], [9.557, 10.348, 7.53], [6.002, 9.084, 3.358], [9.5, 7.586, 8.435], [1.675, 4.964, 4.116], [3.506, 9.735, 4.22], [9.577, 9.969, 10.321], [1.205, 3.44, 0.531], [6.216, 4.485, 7.621], [4.417, 9.068, 7.005], [9.201, 9.276, 2.945], [3.633, 7.073, 8.535], [6.997, 9.389, 6.037], [1.872, 9.124, 6.845], [7.756, 3.277, 2.785], [7.064, 6.437, 0.339], [0.814, 3.905, 7.77], [6.277, 1.986, 8.083], [10.657, 0.875, 1.704], [1.248, 1.059, 7.509], [4.027, 10.054, 1.101], [9.744, 7.254, 0.463], [1.172, 9.163, 1.625], [4.407, 7.064, 0.756], [5.612, 1.55, 3.049], [3.324, 3.387, 7.623], [4.803, 1.524, 10.64], [0.146, 2.973, 3.1], [2.689, 1.854, 2.45], [1.336, 7.746, 4.211], [3.992, 6.927, 3.664], [7.976, 6.441, 6.309], [1.832, 8.69, 9.648], [1.82, 6.512, 1.83], [7.8, 1.156, 0.752], [4.432, 0.955, 6.231], [7.046, 9.213, 0.617], [9.023, 4.559, 8.422]], "Zn": [[8.61, 10.245, 1.379], [8.673, 5.688, 1.121], [4.843, 2.713, 1.605], [4.61, 10.622, 2.951], [5.456, 3.262, 9.445], [8.575, 8.585, 6.888], [0.293, 7.392, 9.709], [10.175, 0.369, 3.516], [2.888, 3.193, 3.841], [0.599, 10.332, 0.221], [8.344, 5.989, 4.431], [5.261, 6.336, 9.893], [7.687, 9.624, 4.219], [6.286, 0.147, 10.7]]}}, "structure_relaxed_by_dft": {"cubic_cell_side_angstrom": 10.733, "positions_angstrom": {"Ge": [[7.126, 2.053, 3.879], [10.461, 0.718, 6.534], [10.676, 4.487, 3.776], [2.353, 6.454, 3.506], [7.812, 2.886, 1.039], [8.852, 0.24, 9.058], [1.789, 2.693, 6.988], [1.147, 2.088, 1.66], [3.466, 0.394, 10.518], [0.897, 7.94, 5.924], [6.411, 6.156, 7.131], [3.1, 8.736, 8.228]], "In": [[2.593, 0.158, 5.561], [5.059, 2.912, 6.464], [8.068, 2.981, 7.375], [9.906, 5.805, 7.078], [10.559, 7.801, 2.359], [2.571, 5.328, 8.212], [5.755, 10.604, 7.406], [5.286, 5.214, 3.812], [10.508, 3.796, 9.677], [4.94, 8.404, 5.081], [6.121, 7.671, 1.801], [8.028, 7.92, 9.917], [2.814, 8.289, 0.825], [2.729, 4.966, 0.614]], "O": [[5.31, 6.451, 5.802], [1.952, 2.253, 5.305], [4.091, 4.693, 9.771], [1.191, 5.616, 9.814], [6.94, 2.895, 5.405], [3.938, 4.336, 2.23], [6.935, 6.208, 3.174], [1.208, 6.442, 6.829], [6.315, 3.54, 0.44], [0.387, 10.629, 5.11], [6.439, 7.21, 8.537], [3.905, 10.219, 9.046], [9.218, 1.93, 9.05], [4.271, 3.904, 4.884], [1.845, 0.967, 10.622], [9.927, 7.889, 5.657], [8.232, 0.717, 3.915], [9.554, 2.114, 6.176], [9.708, 4.711, 5.21], [7.211, 10.27, 8.954], [9.162, 3.893, 0.569], [9.834, 5.822, 2.877], [9.526, 10.305, 7.517], [5.992, 9.075, 3.348], [9.483, 7.552, 8.416], [1.677, 4.938, 4.12], [3.489, 9.71, 4.193], [9.536, 9.927, 10.289], [1.223, 3.426, 0.503], [6.181, 4.477, 7.635], [4.392, 9.048, 6.979], [9.192, 9.255, 2.954], [3.613, 7.076, 8.552], [6.978, 9.362, 6.024], [1.846, 9.125, 6.844], [7.762, 3.292, 2.786], [7.05, 6.427, 0.34], [0.788, 3.916, 7.731], [6.273, 1.961, 8.059], [10.613, 0.858, 1.671], [1.241, 1.058, 7.499], [4.04, 10.036, 1.083], [9.725, 7.261, 0.477], [1.182, 9.156, 1.641], [4.389, 7.039, 0.758], [5.604, 1.568, 3.055], [3.298, 3.372, 7.602], [4.79, 1.547, 10.617], [0.187, 2.936, 3.072], [2.718, 1.818, 2.414], [1.345, 7.732, 4.198], [3.998, 6.914, 3.646], [7.953, 6.404, 6.302], [1.813, 8.705, 9.643], [1.801, 6.494, 1.83], [7.78, 1.156, 0.747], [4.434, 0.947, 6.193], [7.027, 9.196, 0.641], [8.988, 4.552, 8.412]], "Zn": [[8.602, 10.232, 1.392], [8.662, 5.684, 1.131], [4.83, 2.719, 1.603], [4.604, 10.614, 2.938], [5.459, 3.259, 9.422], [8.541, 8.538, 6.874], [0.288, 7.38, 9.693], [10.164, 0.395, 3.504], [2.887, 3.177, 3.804], [0.591, 10.253, 0.184], [8.34, 5.971, 4.425], [5.271, 6.305, 9.884], [7.688, 9.594, 4.212], [6.253, 0.138, 10.699]]}}, "run_times": ["r²SCAN response to a field in our DFT code, 4 runs (96 to 101 atoms): 26 to 28 s each on one H100."]}